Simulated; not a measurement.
{"material": "amorphous SiO₂/largely crystalline HfO₂ with an oxide layer of 75% Sn and 25% Nd", "family": "dipole layers between amorphous silica and largely crystalline hafnia", "design": {"dopant": "Sn", "codopant": "Nd", "share": 25}, "added_cations_1e14_per_cm2": {"Nd": 1.81, "Sn": 5.44}, "method": "Learned potentials made this structure. NEP89 quenched the two films, and PET-MAD relaxed them, and then, with every mass set to 25 u, melted the middle of the stack at 5000 K, held it at 3200 K for 4.5 ps, cooled it to 1400 K in 9 ps and then to 100 K, and relaxed it. r²SCAN in our DFT code at 500 eV (PAW, Γ point, dipole correction) then relaxed it for up to 12 steps, towards 0.12 eV/Å. Atoms tagged 0 stayed where the potentials put them, and those tagged 2 moved as one body. The undoped stacks' and crystalline oxides' values were calculated beforehand in our DFT code, with the same PAW files. A threshold shift is the vacuum step of a blank, which is the same stack with a layer of HfO₂, less this stack's. The learned potential is poor for open 4f shells, so it melted La in place of Nd, and only the DFT relaxation tells the two apart. There Nd is trivalent, with its 4f electrons held in the core, so their levels are left out of the gap.", "check_against_measurements": "This method missed its check: for six elements, differences between mean shifts were 0.32 V off, where 0.25 was allowed and predicting no change gives 0.44. That supports a large change's direction, and not its size. The other quantities are unchecked. No measured shift was compared for Nd. No measured shift was compared for Sn.", "limits": "There is no silicon channel, gate metal or fixed charge, and the layer was put at the interface by hand. The potentials have no explicit long-range electrostatics. PET-MAD's energies favour large dipoles more than r²SCAN's do, so it probably exaggerates differences between layers. The slab's free faces can set its gap. The melt's height is fixed by an assumed volume for each oxide, which the added thickness mostly repeats.", "note": "This is one small glass. Its step scatters from glass to glass by 0.6 to 1.2 V, depending on the layer, so only the mean of many is a prediction. A state's shares are as our DFT code divides it among the atoms, and another division would give other shares.", "caution": "Some of these results are doubtful; see the notes after them.", "zero_of_the_shifts": "The blank only adds HfO₂ to HfO₂, which should shift nothing, yet its vacuum step lies 0.26 ± 0.05 V from that of the stack with no layer, for an unknown cause. So the zero of these shifts is unsure by about that much, and those from the blank were mostly more negative than the measured ones. This layer's mean shift is negative from the blank and positive from the stack with no layer, so the calculation doesn't show which way it moves a threshold.", "threshold_shift_of_all_cells_V": {"mean": -0.174, "standard_error": 0.07, "cells": 122, "mean_from_the_stack_with_no_layer": 0.072}, "r2SCAN": {"vacuum_step_hafnia_less_silica_eV": -1.646, "slab_gap_eV": 2.939, "highest_filled_state_shares": {"Si": 0.02, "O": 0.95, "Hf": 0.01, "Sn": 0.0, "Nd": 0.01}, "lowest_empty_state_shares": {"Si": 0.03, "O": 0.61, "Hf": 0.02, "Sn": 0.33, "Nd": 0.01}, "threshold_shift_V": 0.227, "largest_force_left_eV_per_angstrom": 0.243, "dopants": {"Nd": {"effective_coordination_number": 4.7, "oxygen_bond_angstrom": 2.388, "share_of_its_oxygens_on_Si": 0.5, "share_of_its_oxygens_on_Hf": 0.5}, "Sn": {"effective_coordination_number": 4.86, "oxygen_bond_angstrom": 2.025, "share_of_its_oxygens_on_Si": 0.38, "share_of_its_oxygens_on_Hf": 0.46}}, "Si_O_Si_bridges": 41, "oxygens_on_one_Si": 14, "O_O_bonds": 0}, "structure_from_the_learned_potentials": {"cell_angstrom": [10.5, 10.5, 29.0], "elements": "Si O O Si Si Si Si O O Si Si O Si O O O O O O Si O O Si O O O O Si O Si O Si O O O O O O Si O O O Si O Si O Si Si O Si O Si Si O O Si O O O O O O O Si O Si O O O O O O O O O Hf Hf Hf O O O Hf O Hf O Hf O Hf Hf Hf O O O Hf O O Hf Hf O O Hf Hf O O O Hf O O Hf O O Hf O O O O O Hf Hf O O Hf O O Hf O O Hf Hf O O O O O O O O O O O Hf O O O O Sn O Sn O Sn O O Nd O O O O O Sn O Sn Nd O O O O Sn", "tags": "00011000001101010111011001100101111101110100111110001101111001001010101012121222221222212211211211212121112211121121212211221222211121121121112211111111111111111111111", "positions_angstrom": [[0.76, 0.581, 5.717], [4.452, 4.374, 7.883], [8.65, 3.185, 6.606], [0.297, 10.247, 14.603], [9.362, 4.191, 10.374], [4.683, 7.5, 6.416], [5.706, 1.906, 5.809], [0.191, 9.733, 6.423], [2.17, 0.05, 5.064], [8.631, 1.666, 6.017], [6.128, 7.237, 10.437], [4.509, 7.194, 10.191], [9.533, 9.768, 7.566], [8.5, 7.342, 12.721], [4.379, 6.017, 5.803], [8.717, 2.207, 12.767], [1.183, 1.844, 6.642], [1.694, 10.436, 10.766], [0.091, 3.264, 10.885], [7.409, 2.34, 11.755], [5.341, 3.475, 5.544], [5.696, 10.19, 9.179], [3.102, 0.777, 10.889], [3.704, 10.429, 7.319], [3.813, 7.754, 7.772], [3.711, 1.319, 9.469], [9.455, 5.702, 10.968], [9.352, 4.511, 7.209], [2.787, 3.875, 5.906], [1.266, 7.283, 14.075], [4.206, 8.718, 5.426], [7.228, 6.333, 13.049], [10.376, 9.879, 8.953], [6.037, 6.749, 14.027], [4.402, 10.454, 11.498], [1.05, 8.885, 14.134], [7.197, 1.58, 5.266], [6.447, 8.711, 11.095], [3.242, 4.33, 9.01], [6.47, 6.108, 11.57], [8.646, 0.603, 7.259], [3.808, 4.041, 10.479], [1.56, 3.396, 6.853], [2.054, 3.38, 8.398], [3.231, 7.26, 9.174], [0.672, 6.703, 12.659], [9.829, 7.036, 11.82], [2.446, 10.145, 16.459], [2.027, 8.246, 9.581], [7.62, 7.162, 7.565], [9.89, 1.242, 5.023], [4.726, 0.668, 8.349], [5.883, 10.197, 10.805], [1.218, 0.491, 15.76], [8.622, 8.436, 7.562], [0.831, 9.21, 10.077], [7.026, 6.952, 9.096], [4.891, 1.762, 16.825], [3.99, 2.817, 14.659], [9.582, 4.357, 8.806], [0.354, 4.46, 6.574], [10.265, 8.364, 10.973], [4.675, 0.869, 5.089], [4.265, 4.461, 6.258], [6.908, 0.912, 11.159], [3.661, 10.243, 5.694], [2.557, 5.811, 9.053], [8.454, 5.859, 6.98], [2.782, 6.746, 14.201], [5.608, 1.663, 7.426], [7.927, 3.418, 10.642], [6.298, 7.531, 6.678], [2.37, 1.448, 20.201], [6.64, 1.538, 23.974], [4.923, 8.509, 20.342], [5.202, 1.537, 22.449], [3.808, 3.534, 16.67], [10.458, 5.032, 22.444], [6.315, 10.286, 22.162], [9.085, 5.031, 23.913], [3.789, 6.792, 21.969], [10.452, 1.536, 22.446], [9.338, 9.92, 15.188], [5.2, 8.538, 22.454], [3.787, 10.29, 21.966], [7.788, 10.285, 23.546], [9.047, 3.277, 21.961], [3.568, 6.8, 19.85], [7.79, 6.784, 23.547], [7.791, 3.282, 23.544], [10.207, 8.455, 20.259], [2.421, 4.914, 20.091], [3.829, 8.542, 23.926], [8.772, 3.319, 19.804], [4.967, 5.189, 20.279], [9.041, 6.787, 21.962], [1.01, 1.528, 18.707], [8.817, 6.74, 19.818], [1.388, 8.537, 23.974], [5.064, 5.028, 16.562], [2.538, 6.787, 23.551], [6.184, 1.629, 18.527], [6.324, 3.285, 22.153], [7.357, 3.38, 18.245], [4.861, 3.414, 18.518], [3.679, 10.285, 19.841], [1.074, 3.284, 22.153], [6.646, 5.033, 23.974], [8.918, 10.324, 19.764], [7.086, 1.838, 15.5], [1.898, 4.581, 16.477], [2.54, 3.284, 23.548], [10.324, 3.271, 18.37], [10.181, 5.029, 20.269], [1.067, 6.786, 22.16], [10.176, 6.645, 18.269], [1.065, 10.288, 22.16], [6.189, 5.101, 18.59], [2.536, 10.288, 23.55], [9.081, 8.537, 23.917], [7.659, 5.017, 20.123], [6.251, 8.503, 18.538], [3.831, 1.537, 23.923], [3.796, 3.283, 21.965], [3.5, 3.213, 19.964], [6.316, 6.788, 22.163], [1.394, 5.034, 23.974], [10.452, 8.537, 22.446], [5.207, 5.034, 22.45], [2.18, 6.608, 18.358], [4.965, 1.567, 20.276], [3.728, 10.111, 15.477], [9.037, 10.287, 21.96], [7.4, 6.713, 18.308], [9.632, 3.374, 15.357], [6.641, 8.536, 23.977], [7.663, 0.135, 17.839], [1.98, 8.638, 16.759], [1.388, 1.54, 23.975], [10.203, 1.532, 20.293], [0.931, 8.273, 18.485], [2.434, 8.654, 19.795], [3.834, 5.036, 23.919], [9.081, 1.531, 23.919], [10.466, 10.244, 18.387], [7.53, 10.202, 15.822], [7.705, 1.499, 19.975], [7.936, 3.188, 14.357], [2.602, 0.321, 17.95], [1.017, 4.956, 18.557], [7.982, 5.004, 13.632], [0.301, 0.676, 13.299], [3.987, 4.174, 12.636], [2.389, 3.036, 18.215], [2.668, 1.967, 11.923], [5.175, 10.25, 18.511], [7.741, 8.666, 19.885], [1.485, 3.857, 13.488], [0.705, 2.338, 12.456], [6.455, 8.635, 16.51], [5.019, 1.124, 14.936], [4.582, 7.326, 15.643], [6.217, 10.229, 14.263], [0.263, 6.568, 15.169], [4.863, 6.993, 18.275], [6.254, 2.918, 12.79], [0.553, 4.647, 15.058]]}, "structure_after_r2SCAN": {"cell_angstrom": [10.5, 10.5, 29.0], "elements": "Si O O Si Si Si Si O O Si Si O Si O O O O O O Si O O Si O O O O Si O Si O Si O O O O O O Si O O O Si O Si O Si Si O Si O Si Si O O Si O O O O O O O Si O Si O O O O O O O O O Hf Hf Hf O O O Hf O Hf O Hf O Hf Hf Hf O O O Hf O O Hf Hf O O Hf Hf O O O Hf O O Hf O O Hf O O O O O Hf Hf O O Hf O O Hf O O Hf Hf O O O O O O O O O O O Hf O O O O Sn O Sn O Sn O O Nd O O O O O Sn O Sn Nd O O O O Sn", "tags": "00011000001101010111011001100101111101110100111110001101111001001010101012121222221222212211211211212121112211121121212211221222211121121121112211111111111111111111111", "positions_angstrom": [[0.76, 0.581, 5.717], [4.452, 4.374, 7.883], [8.65, 3.185, 6.606], [0.733, 9.982, 14.439], [9.451, 4.123, 10.368], [4.683, 7.5, 6.416], [5.706, 1.906, 5.809], [0.191, 9.733, 6.423], [2.17, 0.05, 5.064], [8.631, 1.666, 6.017], [6.2, 7.212, 10.436], [4.583, 7.157, 10.192], [9.533, 9.768, 7.566], [8.766, 7.261, 12.733], [4.379, 6.017, 5.803], [9.002, 2.126, 12.8], [1.183, 1.844, 6.642], [1.757, 10.443, 10.733], [0.187, 3.174, 10.816], [7.636, 2.188, 11.818], [5.341, 3.475, 5.544], [5.719, 10.201, 9.174], [3.168, 0.781, 10.89], [3.704, 10.429, 7.319], [3.813, 7.754, 7.772], [3.738, 1.331, 9.466], [9.571, 5.627, 10.954], [9.352, 4.511, 7.209], [2.787, 3.875, 5.906], [1.644, 7.071, 13.828], [4.206, 8.718, 5.426], [7.44, 6.306, 12.987], [10.405, 9.859, 8.944], [6.322, 6.888, 13.936], [4.513, 10.517, 11.51], [1.563, 8.689, 13.896], [7.197, 1.58, 5.266], [6.51, 8.694, 11.071], [3.252, 4.317, 9.027], [6.666, 6.101, 11.526], [8.646, 0.603, 7.259], [3.811, 4.028, 10.493], [1.56, 3.396, 6.853], [2.054, 3.38, 8.398], [3.291, 7.236, 9.188], [0.937, 6.56, 12.453], [10.028, 6.956, 11.754], [3.002, 9.978, 16.191], [2.123, 8.26, 9.596], [7.62, 7.162, 7.565], [9.89, 1.242, 5.023], [4.726, 0.668, 8.349], [5.972, 10.183, 10.787], [1.699, 0.242, 15.546], [8.622, 8.436, 7.562], [0.907, 9.208, 10.046], [7.064, 6.936, 9.082], [5.31, 1.614, 16.58], [4.198, 2.59, 14.46], [9.582, 4.357, 8.806], [0.354, 4.46, 6.574], [10.381, 8.328, 10.952], [4.675, 0.869, 5.089], [4.265, 4.461, 6.258], [7.09, 0.827, 11.134], [3.661, 10.243, 5.694], [2.578, 5.808, 9.074], [8.454, 5.859, 6.98], [3.104, 6.369, 13.89], [5.608, 1.663, 7.426], [8.04, 3.338, 10.742], [6.298, 7.531, 6.678], [3.028, 1.28, 19.971], [7.304, 1.361, 23.742], [5.577, 8.323, 20.09], [5.865, 1.36, 22.216], [4.225, 3.382, 16.397], [11.121, 4.855, 22.212], [6.978, 10.108, 21.929], [9.748, 4.854, 23.68], [4.452, 6.615, 21.737], [11.116, 1.359, 22.213], [9.839, 9.539, 15.113], [5.863, 8.361, 22.222], [4.45, 10.113, 21.734], [8.451, 10.108, 23.314], [9.71, 3.099, 21.729], [4.209, 6.621, 19.628], [8.454, 6.607, 23.314], [8.454, 3.104, 23.312], [10.863, 8.257, 20.028], [3.082, 4.76, 19.905], [4.492, 8.365, 23.694], [9.393, 3.101, 19.59], [5.621, 4.975, 20.095], [9.704, 6.609, 21.73], [1.628, 1.35, 18.516], [9.47, 6.595, 19.597], [2.052, 8.36, 23.741], [5.318, 4.896, 15.959], [3.201, 6.609, 23.319], [6.802, 1.447, 18.123], [6.987, 3.108, 21.921], [7.96, 3.22, 18.043], [5.44, 3.403, 18.151], [4.312, 10.133, 19.599], [1.737, 3.107, 21.921], [7.309, 4.856, 23.742], [9.527, 10.144, 19.531], [7.557, 1.628, 15.553], [2.238, 4.428, 16.329], [3.203, 3.107, 23.315], [10.915, 3.07, 18.188], [10.829, 4.859, 20.05], [1.73, 6.609, 21.928], [10.814, 6.476, 18.049], [1.728, 10.11, 21.928], [6.879, 4.93, 18.475], [3.199, 10.11, 23.318], [9.744, 8.359, 23.685], [8.315, 4.846, 19.931], [6.869, 8.32, 18.304], [4.494, 1.36, 23.69], [4.459, 3.106, 21.733], [4.193, 3.065, 19.709], [6.979, 6.61, 21.931], [2.057, 4.857, 23.741], [11.115, 8.36, 22.214], [5.87, 4.857, 22.218], [2.81, 6.425, 18.151], [5.628, 1.452, 19.954], [4.249, 9.978, 15.177], [9.7, 10.11, 21.727], [8.046, 6.546, 18.098], [9.743, 3.453, 15.506], [7.304, 8.358, 23.744], [8.21, -0.148, 17.586], [2.652, 8.432, 16.506], [2.051, 1.363, 23.743], [10.824, 1.344, 20.086], [1.574, 8.106, 18.259], [3.093, 8.483, 19.547], [4.497, 4.858, 23.686], [9.744, 1.354, 23.687], [11.08, 10.061, 18.182], [7.989, 9.926, 15.559], [8.328, 1.303, 19.663], [8.136, 3.143, 14.407], [3.167, 0.134, 17.694], [1.638, 4.774, 18.398], [8.088, 4.914, 13.567], [0.493, 0.466, 13.215], [3.739, 4.147, 12.677], [2.952, 2.909, 18.051], [2.69, 1.951, 11.913], [5.762, 10.075, 18.252], [8.376, 8.49, 19.657], [1.464, 3.702, 13.455], [0.699, 2.181, 12.387], [6.871, 8.433, 16.279], [5.487, 1.035, 14.645], [4.895, 7.146, 15.556], [6.774, 10.192, 13.989], [0.653, 6.502, 15.001], [5.507, 6.726, 18.047], [6.536, 2.601, 12.992], [0.744, 4.575, 15.082]]}, "notes_on_the_results": {"known_limit": "Where our DFT code holds a lanthanide's 4f shell in the core, it uses pslibrary's PAW files with an added f projector. That projector was set by agreement with VASP, so a repeat in VASP isn't wholly independent. "}, "run_times": ["melt and quench of 2 cells with the learned potential PET-MAD, 64 runs (167 atoms): 2,183 to 5,127 s each on 4 vCPUs (AMD EPYC, Intel Xeon).", "r²SCAN relaxation in our DFT code, 128 runs (167 atoms): 126 to 1,354 s each on 16 vCPUs (AMD EPYC, Intel Xeon).", "HSE06 single point in our DFT code, 3 runs (167 atoms): 932 to 1,155 s each on 16 vCPUs (Intel Xeon)."]}